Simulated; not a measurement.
{"formula": "Sr3LaMn2W2O12", "space_group": "P1", "property": "a calculation that gave no result", "of": {"calculation": "a search for hops in a learned potential", "settings": {"ion": "Sr", "by": "interstitial"}}, "method": {"name": "a search for hops in a learned potential, for the crystal as relaxed in r²SCAN+U (U = 1.7 eV on Mn and 3 eV on W)", "program": "UPET 0.3.1, and the DFT code"}, "notes": ["The remaining notes are on the crystal's structure and ground state.", "The gap in r²SCAN+U may be too narrow, but a U on Mo or W can also open a gap in a crystal that is really a metal.", "The magnetic orders were compared without spin–orbit coupling, which is strong on W, and can change which is lowest.", "r²SCAN+U can choose the wrong magnetic order, or give one to a crystal that really has none."], "caution": "The crystal's structure or ground state is in some doubt; see the notes after the results.", "structure": {"cell": {"a": 5.673, "b": 5.705, "c": 8.063, "alpha": 90.16, "beta": 89.86, "gamma": 90.68}, "sites": [["Sr", "1a", 0, 0, 0], ["Sr", "1a", 0.0194, 0.0764, 0.4974], ["Sr", "1a", 0.5084, 0.5668, 0.4946], ["La", "1a", 0.5083, 0.5009, 0.006], ["Mn", "1a", 0.0082, 0.5382, 0.7461], ["Mn", "1a", 0.5085, 0.0341, 0.2504], ["W", "1a", 0.0109, 0.5376, 0.2497], ["W", "1a", 0.5071, 0.0374, 0.7474], ["O", "1a", 0.0924, 0.5533, 0.0033], ["O", "1a", 0.2006, 0.8121, 0.2829], ["O", "1a", 0.2348, 0.8446, 0.7152], ["O", "1a", 0.2915, 0.3341, 0.2784], ["O", "1a", 0.3196, 0.3123, 0.7162], ["O", "1a", 0.4392, 0.0584, 0.9839], ["O", "1a", 0.5809, 0.0219, 0.5167], ["O", "1a", 0.6951, 0.7625, 0.7918], ["O", "1a", 0.7208, 0.7372, 0.2055], ["O", "1a", 0.7765, 0.2385, 0.7888], ["O", "1a", 0.8055, 0.2738, 0.204], ["O", "1a", 0.9426, 0.5202, 0.4909]], "relaxed_in": "r²SCAN+U (U = 1.7 eV on Mn and 3 eV on W)", "starting_structure": "a calculated one from the Materials Project"}, "ground_state": {"method": "r²SCAN+U", "program": "dft", "energy_above_hull_meV_per_atom": 12, "magnetic_order": "antiferromagnetic"}, "notes_on_the_results": {"notes": ["No barrier is given for interstitial Sr, since the search in the learned potential failed to reach the saddle of a hop that may decide the barrier. So DFT had no sound path to calculate. The search ran in the learned potential PET-OMat, in a supercell of 80 atoms that repeats every 11.3 Å, with the crystal's lattice held. The interstitial and its saddles were then relaxed again in a cell of 320 atoms (16.1 Å), whose energies are given. The potential has no notion of charge. The interstitial can rest in several forms. Form A is at (0.86, 0.87, 0.51), with 6 O at 2.31 to 2.60 Å, 2 more O at 2.72 to 3.00 Å, 2 Mn at 2.96 to 3.11 Å, 2 W at 3.02 Å and 2 Sr at 2.61 to 2.96 Å. Form B, which is 0.01 eV higher, is a pair of Sr atoms 2.55 Å apart that share one Sr3 site. Form C, which is 0.49 eV higher, is a pair of Sr atoms 2.66 Å apart that share one Sr2 site. Form D, which is 0.55 eV higher, is at (0.15, 0.21, 0.99), with 7 O at 2.30 to 2.66 Å, 1 more O at 2.90 Å, 2 Mn at 2.96 to 3.13 Å, 2 W at 3.00 to 3.05 Å, 1 La at 3.02 Å and 1 Sr at 2.55 Å. Form E, which is 0.62 eV higher, is a pair of Sr atoms 2.64 Å apart that share one Sr1 site. Form F is 0.60 eV higher and G is 0.67 eV higher. Energies are counted from the interstitial's lowest form. The interstitial's lowest hops are one from form C to form E, in which 3 atoms move together, by 1.37, 1.32 and 1.32 Å, with its saddle at 0.79 eV; one from form A to form C, in which 2 atoms move together, by 1.80 and 1.32 Å, at 0.86 eV; one from form A to form B, in which 2 atoms move together, by 2.90 and 1.37 Å, at 1.09 eV; one from form B to form C, in which 3 atoms move together, by 3.00, 1.37 and 1.32 Å, at 1.14 eV in the smaller cell; one from form A to form B, in which 3 atoms move together, by 4.01, 1.47 and 1.21 Å, at 1.18 eV (0.99 in the smaller cell). A saddle that is given only for the smaller cell couldn't be followed into the larger. Of 59 candidate hops, 40 were followed to a saddle, and 16 of those proved to be several hops in a row. The search dropped 2 of the 59 beforehand, for lying over about 5 eV halfway or for sliding to another resting place. As the potential relaxes them, without DFT, the hops that it followed to a saddle cross the crystal along b at 1.18 eV, which is at best an upper limit. That figure doesn't count as a value. Halfway along, and roughly relaxed by the potential in the smaller cell, 2 hops whose saddles weren't reached lie at 0.62 eV and 1.07 eV. The search broke down there, so that is no result. One of their bands had its highest image at 36.57 eV when given up, which is no result either. Every barrier, place, length and energy here, but the perfect crystal's, comes from structures that the learned potential relaxed and DFT didn't. Fixed settings of the search for hops, unless a run says otherwise: BFGS relaxes the defect's forms to 0.015 eV/Å or for 150 steps, whichever comes first. Each hop is first relaxed halfway along, in up to 5 of the roomiest ways past the atoms in between. Only hops that may bear on a barrier, and a few more, get a band, by one of those ways. Another way gets one only if its middle lies below that band's top, so a lower way can be missed. A band starts with 5 to 9 images between its ends, and has springs of 1 eV/Å² and the improved tangent. FIRE moves it to 0.3 eV/Å or for 25 steps, and then, with its top image climbing and looser limits for the others, to 0.04 eV/Å or for 80 steps. A band that passes a resting place is split there. A top image that hasn't settled is then moved on its own, by BFGS. A hop is given up if its ends relax to other places, if over 0.12 eV/Å is left on its top image, or if an atom jumps over 2.2 Å between images. In a larger cell BFGS relaxes each form and saddle to 0.01 eV/Å or for 110 steps, with a saddle kept from moving along its unstable mode, or along its band if none is found. It counts as lost there if its fastest atom's distance to one of its 4 nearest neighbours changes by over 0.3 Å. Any band still running 120 minutes into the search is stopped, and so is any relaxation at 180 minutes. Fixed settings of the denser bands in PET-OMat: up to 12 hops that still have no saddle, and may decide the easiest path or the barrier that was asked for, get such bands from two starts, and keep the lower. Those have 7 to 35 images between their ends, whatever number the run has set, and springs of 5 eV/Å². FIRE moves them whole for up to 250 steps, and only then do their top images climb, by BFGS. They are given up 220 minutes into the search, and in this potential the search's other two limits on time are 180 minutes longer than usual. Within one search, any second potential only recalculates the energies, with no atom moved, and its figures aren't given here.", "The remaining notes are on the crystal's structure and ground state.", "The lowest calculated mixture of competing phases rests on the fitted energy of W, with which that metal's compounds are usually off by 0.1 eV for each of its atoms, and seldom by over 0.3. Alloys and other metal-rich compounds of W are left out in r²SCAN+U, and one of them might lower the mixture."]}, "run_times": {"this_calculation": ["The learned potential PET-OMat, relaxations and nudged elastic bands for an interstitial's hops, then single points of the smaller cell in MACE-MPA-0 (81 atoms, at least 40 paths, minima and saddles relaxed again with 321 atoms): 4.8 h on 16 vCPUs (AMD EPYC)."]}}